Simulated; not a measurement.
{"formula": "YSc2", "space_group": "Cmcm", "property": "Bader charges", "method": {"name": "r²SCAN, with Bader's analysis of the density", "program": "our DFT code", "known_error": "In our tests on over 100 crystals, our DFT code's and VASP's mean charges of an element differed by 0.01 e in the median, and by about 0.3 e at most, in perchlorates, where our DFT code's match a calculation with all the electrons."}, "notes": ["Sites are numbered by element in the order of the structure's list, and are given only where an element's atoms differ by 0.05 e or more.", "A Bader charge is not an oxidation state: in a salt it's usually smaller, and in an alloy it also counts how the atoms share the space.", "Our own script averages the atoms' charges, and gives any maximum of the density on a bond between two like atoms of a non-metal or metalloid to those atoms.", "Electrons between the atoms, as in an electride, count as an atom's unless the density has a maximum there.", "The remaining notes are on the crystal's structure and ground state.", "r²SCAN can give a metal moments that are too large, or that the real one lacks, and can choose the wrong order."], "caution": "Some of these results are doubtful; see the notes after them.", "structure": {"cell": {"a": 3.418, "b": 17.701, "c": 5.513}, "sites": [["Y", "4c", 0, 0.1101, 0.25], ["Sc", "4c", 0, 0.4439, 0.25], ["Sc", "4c", 0, 0.7789, 0.25]], "relaxed_in": "r²SCAN", "starting_structure": "a calculated one from the Alexandria database"}, "values": {"mean_charges_e": {"Y": null, "Sc": -0.03}, "charges_of_unlike_sites_e": {"Sc1": 0.05, "Sc2": -0.1}, "mean_basin_volumes_Å3": {"Y": 27.6, "Sc": 26.7}, "electrons_outside_the_atoms_per_formula_unit": null}, "ground_state": {"method": "r²SCAN", "program": "our DFT code", "energy_above_hull_meV_per_atom": 40, "magnetic_order": "ferromagnetic"}, "notes_on_the_results": {"notes": ["The density has maxima away from the nuclei, whose 0.26 electrons per formula unit belong to no atom.", "Some are so faint that a small change of the density could remove them. Y has +0.31 e with them and about +0.17 without, so its charge is not settled.", "The basins leave out 3% of the cell, where the density is under 0.001 electrons per bohr³ or belongs to no atom."]}, "run_times": {"this_property": ["Our DFT code, r²SCAN single point with Bader charges (6 atoms, 560 k-points, spin-polarised): 34 s on 16 vCPUs (Intel Xeon)."]}}